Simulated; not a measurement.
{"formula": "CdZn4S5", "space_group": "P3m1", "property": "point defect", "of": {"defect": "S on Cd's site", "site": ["Cd", "1a", 0, 0, 0]}, "method": {"name": "HSE06 supercell at one k-point, with the atoms held where r²SCAN left them after a search in PBEsol, and corrected for its size", "program": "VASP 6.6.1, with our DFT code for the band gap and the permittivities, and pydefect 0.10.1 for the correction"}, "notes": ["Only the nearest neighbours are listed, so longer bonds may be left out.", "The remaining notes are on the crystal's structure and ground state.", "The gap in r²SCAN is typically 20 to 30% too narrow, by our tests."], "caution": "Some of these results are doubtful; see the notes after them.", "values": {"host_band_gap_eV": 2.56, "stable_charges": [2, 1, 0], "further_charges_may_be_stable": true, "transition_levels": [{"charges": "+2/+1", "above_valence_band_eV": 0.38, "below_conduction_band_eV": 2.19}, {"charges": "+1/0", "above_valence_band_eV": 0.7, "below_conduction_band_eV": 1.86}]}, "structure": {"cell": {"a": 3.864, "c": 31.972}, "sites": [["Cd", "1a", 0, 0, 0], ["Cd", "1a", 0, 0, 0.2094], ["Zn", "1a", 0, 0, 0.4092], ["Zn", "1a", 0, 0, 0.6029], ["Zn", "1a", 0, 0, 0.7966], ["Zn", "1b", "1/3", "2/3", 0.1027], ["Zn", "1b", "1/3", "2/3", 0.3123], ["Zn", "1b", "1/3", "2/3", 0.506], ["Zn", "1b", "1/3", "2/3", 0.6998], ["Zn", "1b", "1/3", "2/3", 0.8932], ["S", "1a", 0, 0, 0.0791], ["S", "1a", 0, 0, 0.2885], ["S", "1a", 0, 0, 0.4822], ["S", "1a", 0, 0, 0.676], ["S", "1a", 0, 0, 0.8697], ["S", "1b", "1/3", "2/3", 0.1754], ["S", "1b", "1/3", "2/3", 0.3854], ["S", "1b", "1/3", "2/3", 0.5791], ["S", "1b", "1/3", "2/3", 0.7728], ["S", "1b", "1/3", "2/3", 0.9659]], "relaxed_in": "r²SCAN", "starting_structure": "a calculated one from the Materials Project"}, "ground_state": {"method": "r²SCAN", "program": "our DFT code", "energy_above_hull_meV_per_atom": 23, "magnetic_order": "none"}, "notes_on_the_results": {"notes": ["Charges from +4 to 0 were calculated, in a supercell of 180 atoms whose images lie 11.6 Å apart. There, at one mean-value k-point, away from Γ, VASP relaxed 20 defect structures with PBEsol, and then, with r²SCAN, the best at each charge that the defect held. A relaxation stops, often at its first step in the second functional, once it is predicted to gain under 4 meV more in the first or 8 meV in the second, and that gain is counted. One that runs out of steps may have up to 50 meV left. The size correction (after Kumagai and Oba) uses a static permittivity of 8.5 to 8.8 by axis. Of two sites it is on the one that is lowest at a charge of +4, by 0.11 eV in PBEsol. Its other charges were started only there, and on another site its levels may differ.", "VASP then ran HSE06 on three of the defect's structures and on the perfect cell, with the atoms held. Those are the states that were stable in r²SCAN or might become so, and the hybrid hasn't tested any other charge. The valence-band top is the perfect cell's highest level, moved by r²SCAN's step from its k-point to the true top, and the gap of 2.6 eV is HSE06's by our DFT code.", "As the Fermi level rises through the gap, the defect's charge goes from +2 to +1, then 0. (+2/+1) lies 0.38 eV above the valence-band top and 2.19 eV below the conduction-band bottom. (+1/0) lies 0.70 eV above the valence-band top and 1.86 eV below the conduction-band bottom. No negative state was found to be stable in the gap.", "Counting from the valence-band top, the study from r²SCAN's energies, in the same gap, has (+2/+1) at 0.23 eV; (+1/0) at 0.72 eV.", "At a charge of +2, it has 3 S at 2.09 Å, where Cd had 4 S at 2.48 to 2.53 Å (of which 1 S is now 3.04 Å away), and lies 0.5 Å off the site. At a charge of +1, with one unpaired electron and 76% of the atoms' spin on two S, it has 3 S at 2.07 to 2.56 Å, where Cd had 4 S at 2.48 to 2.53 Å (of which 1 S is now 3.16 Å away), and lies 0.6 Å off the site. At a charge of 0, it has 3 S at 2.14 to 2.58 Å, where Cd had 4 S at 2.48 to 2.53 Å (of which 1 S is now 3.42 Å away), and lies 0.9 Å off the site.", "No run was made at a negative charge, since the search stops where PBEsol shows no level of the defect's own for more electrons, so such a state isn't ruled out.", "HSE06 often makes so wide a gap too narrow, by a few tenths of an eV or, in the widest, by over 2 eV, so levels may lie further from one edge or both than is given, and one just inside the true gap may be missed."], "on_the_method": {"known_error": "This sort of defect wasn't checked systematically, but donors' levels deeper than 0.1 eV were 0.3 eV from measured ones on average, and anion vacancies' 0.5 eV."}}, "run_times": {"this_property": ["Our DFT code, r²SCAN single point (20 atoms, 36 k-points): 11 s on 4 vCPUs (Intel Xeon 6975P-C).", "Our DFT code, HSE06 single point (20 atoms, 36 k-points): 73 s on 16 vCPUs (AMD EPYC).", "Our DFT code, r²SCAN single point with band energies (20 atoms, 64 k-points, bands at 4 k-points): 19 s on 4 vCPUs (AMD EPYC).", "Our DFT code, r²SCAN DFPT Γ-point phonons, permittivity and Born charges with their ground state (20 atoms, 49 k-points, further k-points of its own for the field's response): 2.2 min on 16 vCPUs (AMD EPYC).", "pydefect, finite-size charge corrections, 19 runs: 2 to 5 s each on 4 vCPUs, summing to 69 s.", "Its runs, timed or not, include those on the perfect crystal, and the semilocal search for the defect's structures."]}}